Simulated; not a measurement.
{"formula": "BaRuZn2In", "space_group": "P4/mmm", "property": "plasma frequency and Fermi velocity", "method": {"name": "r²SCAN", "program": "The DFT code and BoltzTraP2 26.3.1", "known_error": "In our tests on 28 metals, its plasma frequencies missed the measured ones by 13% in the median and were mostly too high, most of all in the magnets Fe and FeSn, at 1.7 and 2.6 times the measured."}, "notes": ["BoltzTraP2 interpolated the bands from 165 irreducible k-points. The sums over the Fermi surface are at 300 K, without spin–orbit coupling. The plasma frequency is Drude's, unscreened. All electrons are taken to have one mean free path λ, which isn't calculated. Correlations that make electrons heavier are left out."], "structure": {"cell": {"a": 4.946, "c": 5.081}, "sites": [["Ba", "1a", 0, 0, 0], ["Ru", "1d", 0.5, 0.5, 0.5], ["Zn", "2e", 0, 0.5, 0.5], ["In", "1c", 0.5, 0.5, 0]], "relaxed_in": "r²SCAN", "starting_structure": "a calculated one from the Alexandria database"}, "values": {"plasma_frequency_eV": 3.77, "rms_fermi_velocity_1e5_m_per_s": 6.09, "resistivity_times_mean_free_path_1e-16_ohm_m2": 23.5, "lowest_plasma_frequency_eV": 3.57, "highest_plasma_frequency_eV": 4.14, "resistivity_times_mean_free_path_along_best_axis_1e-16_ohm_m2": 18.9, "resistivity_times_mean_free_path_along_worst_axis_1e-16_ohm_m2": 26.8}, "ground_state": {"method": "r²SCAN", "program": "dft", "energy_above_hull_meV_per_atom": 88, "magnetic_order": "none"}, "notes_on_the_results": {"notes": ["The plasma frequency is 3.57 eV in the ab plane and 4.14 along c, with a root mean square of 3.77. On their own k-mesh, these sums have 0.36 states per eV and atom at the Fermi level.", "The resistivity times λ is 26.8 × 10⁻¹⁶ Ω m² in the ab plane and 18.9 along c, with a harmonic mean of 23.5."]}, "run_times": {"this_property": ["r²SCAN single point with band energies, 3 runs (5 atoms, 360 k-points): from 9 s (bands at 165 k-points) to 15 s (bands at 320 k-points) on 4 vCPUs, summing to 36 s.", "BoltzTraP2, band interpolation and Boltzmann transport, 2 runs (5 atoms): 13 s (3 bands, 70 irreducible k-points) and 14 s (4 bands, 165 irreducible k-points) on 4 vCPUs (AMD EPYC).", "Together these used 4.2 vCPU-minutes."]}}